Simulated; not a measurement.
{"formula": "Zr2.25Nb0.75Zn3N", "space_group": "Fd-3m", "property": "random alloy", "of": {"alloy": "(Zr1-xNbx)3Zn3N", "x": 0.25}, "method": {"name": "r²SCAN on a special quasirandom cell of 56 atoms, at 0 K and without the entropy of mixing", "program": "The DFT code, and icet 4.0 for the arrangement", "known_error": "We have no test on such alloys, and in our tests on eight alloys of two metals, the mixing energy missed the measured or fitted one by 17 meV per atom on average, and by 48 in Cu–Au."}, "notes": ["The distances are means over each shared site's 2 nearest atoms.", "The formation energy is relative to bcc Nb, ω-Zr (lower in r²SCAN than its usual form), hcp Zn and N₂ molecules."], "caution": "Some of these results are doubtful; see the notes after them.", "structure": {"origin_choice": 2, "cell": {"a": 11.98}, "sites": [[{"Zr": 0.75, "Nb": 0.25}, "48f", 0.4406, 0.125, 0.125], ["Zn", "16c", 0, 0, 0], ["Zn", "32e", 0.2056, 0.2056, 0.2056], ["N", "16d", 0.5, 0.5, 0.5]], "relaxed_in": "r²SCAN", "starting_structure": "one between the relaxed Zr3Zn3N and Nb3Zn3N, both begun in the structure of Zr3Zn3N, which is a calculated one from the Materials Project"}, "values": {"mixing_energy_meV_per_atom": 6.1, "interaction_parameter_eV_per_shared_site": 0.076, "formation_energy_eV_per_atom": -0.784, "net_spin_moment_μB_per_atom": 0.0, "density_g_per_cm3": 7.5, "volume_Å3_per_atom": 15.35, "volume_above_vegards_law_percent": 0.3, "mean_nearest_neighbour_distances_Å": {"Zr–N": 2.25, "Nb–N": 2.19}}, "ground_state": {"method": "r²SCAN", "program": "dft", "energy_above_hull_meV_per_atom": 15}, "notes_on_the_results": {"notes": ["Among measured and predicted phases the hull is of Zr3Zn3N (Fd-3m), Nb6Zn7 (R-3m), NbZn2 (P6_3/mmc) and ZrN (P6_3/mmc), and lies 9 meV per atom below the end members in this structure, from which the mixing energy is taken.", "The mixing energy takes the end members on their usual meshes, and would be 6.1 meV per atom with them on the cell's own k-points. In our tests on small cells of metals, the k-points left errors of up to 4 meV per atom in the mixing energy.", "Neither end member was found to have moments, and the cell was started with parallel spins on Nb. Another cell, which was started without spin, gave a mixing energy of 6.1 meV per atom, at x = 0.25. No other start was tried, so a lower state may exist.", "The cell ended with next to no moment.", "The structure is the supercell's average, in Zr3Zn3N's symmetry, and the atoms lie up to 0.12 Å from its sites. A learned potential took the relaxation's first steps, and DFT finished it.", "The ZrN on the hull lies 16 meV per atom below a measured form, which is in space group Fm-3m (COD 1538058)."]}, "run_times": {"this_property": ["r²SCAN single point, 6 runs (28 atoms): from 15 s (4×4×4 k-mesh, light settings) to 44 s (4×4×4 k-mesh, spin-polarised, light settings) on 4 vCPUs (AMD EPYC), summing to 3.6 min.", "r²SCAN single point, 6 runs: from 12 s (28 atoms, 6×6×6 k-mesh) to 66 s (56 atoms, 32 k-points, spin-polarised, light settings) on 16 vCPUs (AMD EPYC), summing to 2.5 min.", "r²SCAN relaxation (28 atoms, 5×5×5 k-mesh, spin-polarised, 4 steps): 23 s on 16 vCPUs (AMD EPYC).", "r²SCAN single point with band energies (28 atoms, 5×5×5 k-mesh, bands at 29 k-points): 12 s on 16 vCPUs (AMD EPYC).", "The learned potential PET-MAD, first guess at the structure, which DFT may not use (28 atoms): 16 s on 4 vCPUs (AMD EPYC).", "r²SCAN single point, 4 runs (28 atoms): from 20 s (108 k-points, light settings) to 41 s (6×6×6 k-mesh) on 4 vCPUs (Intel Xeon), summing to 2.0 min.", "r²SCAN single point, 11 runs: from 6 s (28 atoms, 5×5×5 k-mesh, spin-polarised, light settings) to 4.3 min (56 atoms, 108 k-points) on 16 vCPUs, summing to 8.9 min.", "r²SCAN relaxation, 4 runs (5 steps): from 19 s (28 atoms, 5×5×5 k-mesh) to 15 min (56 atoms, 60 k-points, spin-polarised) on 16 vCPUs, summing to 30 min.", "r²SCAN single point with band energies (28 atoms, 5×5×5 k-mesh, bands at 29 k-points): 15 s on 16 vCPUs (Intel Xeon).", "The learned potential PET-OMat, relaxations of the shaken end members, with the choice of their supercell (56 atoms): 37 s on 4 vCPUs (Intel Xeon).", "icet and the learned potential PET-OMat, search for a special quasirandom structure, and its relaxation to start DFT from (56 atoms): 37 s on 4 vCPUs (AMD EPYC).", "Together these used 12 vCPU-hours.", "Its runs, timed or not, include those on its pure end members."]}}